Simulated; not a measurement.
{"material": "amorphous Ta₀.₈Nb₀.₂O₁.₅₂N₀.₆₅ on monolayer MoS₂", "family": "amorphous insulators on monolayer channels", "design": {"channel": "MoS2", "host": "Ta", "guest": "Nb", "share": 0.2, "nitrogen": 0.3}, "what": "one periodic stack of amorphous Ta₀.₈Nb₀.₂O₁.₅₂N₀.₆₅ and monolayer MoS₂, with two interfaces", "formula": "Mo12Nb7Ta28H8N23O57S24", "method": "A stack is periodic, with one perfect trigonal prismatic sheet of 12 formula units between the two faces of a film of the insulator. The film was melted and quenched alone by the learned potential PET-MAD, with every mass set to 25 u, and four hydrogens on each face, which extra anions balance (two H₂O in an oxide). Restraints kept it within 21 Å, the anions apart, and each hydrogen on an anion near its face. That potential, with D3's dispersion, laid the sheet on the film and set the stack's height. Then r²SCAN+rVV10 relaxed its atoms for up to about eight steps at Γ, and r²SCAN at one other k-point lined up the sheet and the film's middle by the potentials at their atoms. The insulator's edges are medians over 6 cells of the glass alone, which PET-MAD quenched and r²SCAN relaxed. They are from PBE0 with 1/ε∞ of exact exchange, in one snapshot of PET-MAD's zero-point and 300 K vibrations. The sheet is cut from the 2H crystal, as r²SCAN+rVV10 relaxes that. Its edges are the free sheet's in HSE06, each moved as spin–orbit coupling moves r²SCAN's. The code is our DFT code, but for the crystal, the spin–orbit shifts and the glass's ε∞, which are VASP's.", "check_against_measurements": {"summary": "This method failed its check, against 20 barriers for holes by photoemission on MoS₂ and WS₂ of one or more layers. A change of insulator was 1.31 eV off (root mean square), where 0.5 was allowed and predicting no change gives 1.28. The values were 1.0 eV off, and the worst, one each of TiO₂ and ZnO, 2.5 eV. Three changes of channel on silica were 0.95 eV off, against 0.57. Six conduction edges by internal photoemission were from 0.4 eV too low to 1.4 eV too high. These figures are from before hydrogen was tethered to the anions in the melt. The channel's gap, which the barrier for electrons subtracts, is unchecked, as are the density, the permittivity and the bonds.", "properties": {}}, "caveats": ["The barriers rest on the dipoles of the film's faces, which the potential and the assumed amount of hydrogen set, and the standard errors leave that out. The potential feels no long-range field, and nothing keeps a film unpolarised. So a stack's barriers are for the film's middle, between faces whose own can differ by 2 eV. An insulator that is grown on a sheet may meet it quite differently, and its screening of the sheet's gap isn't included.", "A stack has a gap if r²SCAN gives it over 0.3 eV at its one k-point. The others are averaged in, and the mean is unsound if they are the majority.", "By our own rule, a cell is partly crystallised if its cations' strongest Bragg peak is over half a perfect crystal's. Glassy ones have 0.15 to 0.4 of it, and some lie between.", "The hybrid's gaps of these glasses can miss those of real films by about 2 eV either way. Silica's is 9.9 eV against a measured 8.9 (Afanas'ev and Stesmans, 2000).", "The quick quench leaves defects in some films, such as molecules of water, or silicon with under four anions."], "this_stack": {"electron_barrier_ev": 0.762, "hole_barrier_ev": 0.795, "r2scan_gap_at_one_k_point_ev": 2.053}, "mean_of_all_stacks": {"electron_barrier_ev": 0.465, "hole_barrier_ev": 1.091, "percent_with_a_gap": 100.0}, "partly_crystallised": false, "strongest_bragg_peak_of_the_cations": 0.255, "closest_pair_across_without_hydrogen": {"atoms": "S–N", "angstrom": 3.18}, "hydrogens_on_no_anion": 0, "oxygens_with_two_or_more_hydrogens": 0, "quench_ps": 13.8, "structure_from_learned_potential": {"lattice_angstrom": [[11.0, 0.0, 0.0], [-5.5, 9.526, 0.0], [0.0, 0.0, 27.053]], "sites_fractional": [["Mo", 0.1676, 0.661, 0.0645], ["S", 0.835, 0.3286, 0.007], ["S", 0.8348, 0.3291, 0.122], ["Mo", 0.333, 0.9935, 0.0643], ["S", 0.0014, 0.6617, 0.007], ["S", 0.0011, 0.6617, 0.1219], ["Mo", 0.168, 0.1616, 0.0646], ["S", 0.835, 0.8287, 0.0071], ["S", 0.8347, 0.8279, 0.1219], ["Mo", 0.334, 0.4942, 0.0644], ["S", 0.001, 0.1615, 0.0073], ["S", 0.0016, 0.1622, 0.1221], ["Mo", 0.5009, 0.8277, 0.0648], ["S", 0.1675, 0.4945, 0.007], ["S", 0.1678, 0.4949, 0.1219], ["Mo", 0.5008, 0.329, 0.0643], ["S", 0.1674, 0.9949, 0.007], ["S", 0.1677, 0.995, 0.122], ["Mo", 0.6681, 0.6613, 0.0643], ["S", 0.3339, 0.3279, 0.0068], ["S", 0.3343, 0.3287, 0.1218], ["Mo", 0.8351, 0.9948, 0.0649], ["S", 0.5011, 0.6613, 0.007], ["S", 0.501, 0.6608, 0.1219], ["Mo", 0.6691, 0.1616, 0.0644], ["S", 0.3343, 0.8276, 0.0071], ["S", 0.3337, 0.8278, 0.1221], ["Mo", 0.8345, 0.4951, 0.0644], ["S", 0.5007, 0.1612, 0.0076], ["S", 0.5013, 0.1609, 0.1204], ["Mo", 0.0014, 0.8283, 0.0645], ["S", 0.6682, 0.4952, 0.0069], ["S", 0.6679, 0.4951, 0.1217], ["Mo", 0.0012, 0.3283, 0.0646], ["S", 0.6685, 0.9942, 0.0077], ["S", 0.6681, 0.9949, 0.1222], ["O", 0.7814, 0.5313, 0.3686], ["O", 0.1241, 0.3651, 0.3859], ["O", 0.0022, 0.3825, 0.7669], ["O", 0.3498, 0.6519, 0.3698], ["N", 0.3091, 0.8697, 0.3901], ["Nb", 0.2567, 0.1758, 0.7706], ["Ta", 0.2851, 0.4591, 0.6306], ["O", 0.0873, 0.007, 0.7807], ["Ta", 0.4683, 0.8675, 0.6353], ["Ta", 0.7401, 0.9573, 0.7283], ["O", 0.5597, 0.8458, 0.7657], ["O", 0.8849, 0.6688, 0.5632], ["Ta", 0.8348, 0.4863, 0.547], ["O", 0.7488, 0.4008, 0.6053], ["Ta", 0.5695, 0.5712, 0.4885], ["O", 0.6614, 0.9725, 0.5223], ["O", 0.3614, 0.9193, 0.282], ["Ta", 0.7026, 0.2416, 0.6504], ["O", 0.5716, 0.0558, 0.6197], ["N", 0.7818, 0.0786, 0.7956], ["N", 0.3215, 0.8134, 0.5755], ["O", 0.5338, 0.2543, 0.6601], ["O", 0.7918, 0.2993, 0.5159], ["O", 0.6646, 0.0225, 0.8959], ["O", 0.7488, 0.7356, 0.6213], ["O", 0.856, 0.8164, 0.3194], ["Ta", 0.8113, 0.2538, 0.762], ["O", 0.092, 0.6212, 0.3765], ["N", 0.2547, 0.1778, 0.695], ["Ta", 0.2199, 0.4438, 0.3231], ["O", 0.034, 0.5492, 0.5571], ["Ta", 0.0453, 0.891, 0.3337], ["O", 0.0923, 0.3877, 0.4967], ["Ta", 0.0015, 0.8324, 0.744], ["O", 0.7062, 0.7375, 0.5279], ["O", 0.1777, 0.8779, 0.4918], ["N", 0.1064, 0.1872, 0.4575], ["O", 0.825, 0.1093, 0.4531], ["Ta", 0.344, 0.856, 0.7634], ["O", 0.1558, 0.8075, 0.77], ["N", 0.084, 0.7662, 0.3033], ["O", 0.2745, 0.6492, 0.7606], ["Ta", 0.1175, 0.0205, 0.4624], ["N", 0.1186, 0.414, 0.6696], ["O", 0.69, 0.4733, 0.5025], ["Ta", 0.1565, 0.0592, 0.633], ["N", 0.3883, 0.4108, 0.5013], ["O", 0.2364, 0.6063, 0.2855], ["O", 0.4356, 0.671, 0.6226], ["O", 0.6466, 0.7742, 0.8552], ["N", 0.8531, 0.2286, 0.6168], ["Nb", 0.5951, 0.6618, 0.6587], ["N", 0.2449, 0.6832, 0.4691], ["N", 0.6844, 0.2981, 0.7992], ["N", 0.4555, 0.9485, 0.8255], ["O", 0.0715, 0.8955, 0.6824], ["O", 0.4804, 0.3333, 0.753], ["O", 0.3741, 0.8674, 0.692], ["O", 0.2696, 0.5084, 0.561], ["Ta", 0.7438, 0.8973, 0.4772], ["O", 0.5347, 0.1745, 0.8921], ["Ta", 0.0026, 0.2916, 0.4393], ["N", 0.0653, 0.313, 0.2804], ["N", 0.4542, 0.2274, 0.2333], ["O", 0.6254, 0.5454, 0.4262], ["O", 0.1872, 0.0631, 0.3043], ["Ta", 0.6291, 0.9349, 0.8333], ["Ta", 0.4424, 0.3432, 0.684], ["N", 0.1905, 0.2615, 0.6041], ["Ta", 0.4933, 0.1476, 0.8222], ["O", 0.4769, 0.0743, 0.5191], ["N", 0.6261, 0.8575, 0.6705], ["Ta", 0.6584, 0.1289, 0.4878], ["O", 0.3014, 0.1098, 0.4268], ["O", 0.5737, 0.6345, 0.3327], ["Ta", 0.2175, 0.6362, 0.5379], ["O", 0.7562, 0.8368, 0.4117], ["Nb", 0.9867, 0.2009, 0.6429], ["N", 0.3712, 0.4931, 0.6994], ["Nb", 0.2103, 0.2946, 0.5204], ["Nb", 0.2014, 0.4637, 0.7368], ["Nb", 0.445, 0.0849, 0.4034], ["N", 0.9611, 0.0164, 0.6148], ["Ta", 0.2992, 0.9739, 0.549], ["Ta", 0.9, 0.8491, 0.569], ["Ta", 0.4081, 0.7639, 0.4258], ["O", 0.2136, 0.3202, 0.7767], ["O", 0.4816, 0.4666, 0.6229], ["N", 0.4859, 0.1671, 0.3412], ["O", 0.78, 0.3732, 0.7093], ["O", 0.8863, 0.3669, 0.4161], ["O", 0.3299, 0.0835, 0.6068], ["O", 0.3498, 0.1928, 0.8338], ["O", 0.2296, 0.1177, 0.5231], ["O", 0.8834, 0.6329, 0.7535], ["O", 0.6596, 0.5541, 0.8124], ["O", 0.3748, 0.0564, 0.7614], ["O", 0.3326, 0.3806, 0.3096], ["O", 0.9357, 0.5926, 0.4638], ["O", 0.9209, 0.1239, 0.7072], ["N", 0.0463, 0.8704, 0.4063], ["O", 0.688, 0.1169, 0.7099], ["O", 0.5454, 0.9725, 0.4332], ["Nb", 0.7628, 0.4392, 0.4284], ["Ta", 0.6998, 0.4728, 0.76], ["Ta", 0.1065, 0.7314, 0.4295], ["O", 0.8288, 0.8488, 0.7399], ["N", 0.931, 0.9366, 0.5029], ["Ta", 0.3701, 0.0941, 0.2872], ["O", 0.6415, 0.5434, 0.7023], ["N", 0.6148, 0.2401, 0.4371], ["N", 0.5304, 0.717, 0.4645], ["O", 0.0963, 0.8992, 0.5829], ["Ta", 0.7212, 0.6815, 0.3673], ["Ta", 0.2409, 0.7503, 0.324], ["H", 0.0593, 0.227, 0.2648], ["H", 0.4478, 0.2075, 0.1966], ["H", 0.9851, 0.3265, 0.2696], ["H", 0.4921, 0.3311, 0.2398], ["H", 0.6535, 0.6312, 0.8283], ["H", 0.4739, 0.1757, 0.9175], ["H", 0.6611, 0.7667, 0.89], ["H", 0.6272, 0.0797, 0.909]]}, "structure_after_r2scan": {"lattice_angstrom": [[11.0, 0.0, 0.0], [-5.5, 9.526, 0.0], [0.0, 0.0, 27.053]], "sites_fractional": [["Mo", 0.154, 0.5855, 0.0701], ["S", 0.8208, 0.2523, 0.0121], ["S", 0.8207, 0.2519, 0.1276], ["Mo", 0.3205, 0.9185, 0.0702], ["S", 0.9873, 0.5856, 0.0124], ["S", 0.9873, 0.5854, 0.1278], ["Mo", 0.154, 0.0855, 0.07], ["S", 0.8206, 0.752, 0.0124], ["S", 0.8206, 0.7521, 0.1278], ["Mo", 0.3205, 0.419, 0.0696], ["S", 0.9873, 0.0855, 0.0123], ["S", 0.9876, 0.0858, 0.1278], ["Mo", 0.4874, 0.7523, 0.0701], ["S", 0.1537, 0.4191, 0.0121], ["S", 0.1543, 0.4189, 0.1277], ["Mo", 0.487, 0.2521, 0.07], ["S", 0.1541, 0.9186, 0.0124], ["S", 0.154, 0.919, 0.128], ["Mo", 0.6539, 0.5854, 0.0701], ["S", 0.3205, 0.2519, 0.012], ["S", 0.3202, 0.253, 0.1273], ["Mo", 0.8207, 0.9188, 0.0701], ["S", 0.4878, 0.5861, 0.0122], ["S", 0.4868, 0.585, 0.1277], ["Mo", 0.6543, 0.0853, 0.0698], ["S", 0.3208, 0.7524, 0.0124], ["S", 0.3206, 0.752, 0.128], ["Mo", 0.8207, 0.4187, 0.07], ["S", 0.4867, 0.085, 0.0124], ["S", 0.4878, 0.0854, 0.1276], ["Mo", 0.9874, 0.7521, 0.0701], ["S", 0.654, 0.4189, 0.0123], ["S", 0.6539, 0.4185, 0.1278], ["Mo", 0.9875, 0.2524, 0.0699], ["S", 0.6541, 0.9182, 0.0123], ["S", 0.6541, 0.9191, 0.1278], ["O", 0.7924, 0.557, 0.3661], ["O", 0.1458, 0.398, 0.3858], ["O", 0.003, 0.4046, 0.7669], ["O", 0.3529, 0.6792, 0.3645], ["N", 0.316, 0.8924, 0.3905], ["Nb", 0.255, 0.196, 0.7675], ["Ta", 0.2873, 0.4843, 0.6309], ["O", 0.0839, 0.0244, 0.7779], ["Ta", 0.4729, 0.894, 0.6323], ["Ta", 0.7432, 0.9819, 0.7252], ["O", 0.5635, 0.8718, 0.7631], ["O", 0.8931, 0.6928, 0.5608], ["Ta", 0.8479, 0.513, 0.5439], ["O", 0.764, 0.4271, 0.6028], ["Ta", 0.5793, 0.5945, 0.4861], ["O", 0.6672, 0.9945, 0.5187], ["O", 0.395, 0.9287, 0.2848], ["Ta", 0.7086, 0.2691, 0.6484], ["O", 0.5779, 0.0836, 0.6176], ["N", 0.7813, 0.1013, 0.7943], ["N", 0.3316, 0.8365, 0.5717], ["O", 0.5408, 0.283, 0.6556], ["O", 0.8032, 0.3247, 0.513], ["O", 0.6617, 0.0422, 0.8939], ["O", 0.7544, 0.7592, 0.6182], ["O", 0.8615, 0.8358, 0.3163], ["Ta", 0.8124, 0.2759, 0.7607], ["O", 0.09, 0.6548, 0.3721], ["N", 0.26, 0.1976, 0.6933], ["Ta", 0.2135, 0.4617, 0.3174], ["O", 0.0474, 0.5763, 0.555], ["Ta", 0.0504, 0.93, 0.3349], ["O", 0.1105, 0.4222, 0.4945], ["Ta", 0.0056, 0.8542, 0.7405], ["O", 0.7153, 0.7609, 0.5246], ["O", 0.187, 0.9034, 0.4903], ["N", 0.1163, 0.2144, 0.4571], ["O", 0.835, 0.1362, 0.4506], ["Ta", 0.3487, 0.8802, 0.7605], ["O", 0.1587, 0.8285, 0.7651], ["N", 0.128, 0.8418, 0.2998], ["O", 0.2773, 0.6716, 0.7589], ["Ta", 0.1304, 0.0505, 0.4615], ["N", 0.1202, 0.4419, 0.6683], ["O", 0.6996, 0.4963, 0.5001], ["Ta", 0.164, 0.081, 0.6304], ["N", 0.4016, 0.4314, 0.4999], ["O", 0.2137, 0.6167, 0.2825], ["O", 0.4376, 0.6955, 0.6253], ["O", 0.649, 0.7944, 0.8521], ["N", 0.8565, 0.2459, 0.6156], ["Nb", 0.6063, 0.6902, 0.6574], ["N", 0.2519, 0.7051, 0.4653], ["N", 0.6847, 0.3207, 0.7977], ["N", 0.4572, 0.9715, 0.8234], ["O", 0.0771, 0.916, 0.6789], ["O", 0.4825, 0.354, 0.7508], ["O", 0.3789, 0.8924, 0.6892], ["O", 0.285, 0.5321, 0.5593], ["Ta", 0.7517, 0.9207, 0.4742], ["O", 0.5315, 0.1964, 0.8908], ["Ta", 0.0191, 0.3225, 0.4373], ["N", 0.0423, 0.3117, 0.2865], ["N", 0.4093, 0.2035, 0.2338], ["O", 0.6367, 0.569, 0.424], ["O", 0.1915, 0.1089, 0.3127], ["Ta", 0.6301, 0.9559, 0.8314], ["Ta", 0.4477, 0.3683, 0.682], ["N", 0.2024, 0.2881, 0.6043], ["Ta", 0.4937, 0.1697, 0.8206], ["O", 0.4866, 0.0989, 0.515], ["N", 0.6344, 0.8877, 0.6665], ["Ta", 0.6718, 0.1545, 0.4838], ["O", 0.3125, 0.1351, 0.4265], ["O", 0.5764, 0.6507, 0.3318], ["Ta", 0.2286, 0.6558, 0.534], ["O", 0.765, 0.8613, 0.4091], ["Nb", 0.9911, 0.2221, 0.6422], ["N", 0.3662, 0.5044, 0.7001], ["Nb", 0.2241, 0.3254, 0.5203], ["Nb", 0.1993, 0.4854, 0.7363], ["Nb", 0.4517, 0.1065, 0.4001], ["N", 0.9691, 0.041, 0.613], ["Ta", 0.3117, 0.9993, 0.5461], ["Ta", 0.9083, 0.8734, 0.5662], ["Ta", 0.4159, 0.7881, 0.4225], ["O", 0.2105, 0.3376, 0.7755], ["O", 0.4904, 0.4988, 0.6232], ["N", 0.4701, 0.1707, 0.3362], ["O", 0.7826, 0.3973, 0.708], ["O", 0.9014, 0.3955, 0.4146], ["O", 0.3375, 0.1036, 0.6051], ["O", 0.3472, 0.2108, 0.8305], ["O", 0.2372, 0.1439, 0.5228], ["O", 0.8818, 0.6574, 0.7551], ["O", 0.6523, 0.5721, 0.8117], ["O", 0.378, 0.0778, 0.7591], ["O", 0.333, 0.4222, 0.2912], ["O", 0.9461, 0.6174, 0.4635], ["O", 0.9264, 0.1526, 0.7076], ["N", 0.053, 0.8969, 0.4062], ["O", 0.6932, 0.1423, 0.7077], ["O", 0.5557, 0.9956, 0.4298], ["Nb", 0.7729, 0.4637, 0.4262], ["Ta", 0.7001, 0.4957, 0.76], ["Ta", 0.1141, 0.7578, 0.4282], ["O", 0.8292, 0.8701, 0.7313], ["N", 0.9388, 0.962, 0.5013], ["Ta", 0.3364, 0.069, 0.2882], ["O", 0.6432, 0.5661, 0.7014], ["N", 0.6286, 0.2645, 0.4324], ["N", 0.5364, 0.7377, 0.4619], ["O", 0.1029, 0.9231, 0.5803], ["Ta", 0.7278, 0.7025, 0.3644], ["Ta", 0.2529, 0.7717, 0.3227], ["H", 0.0412, 0.2364, 0.2647], ["H", 0.4987, 0.2284, 0.2151], ["H", 0.9469, 0.3049, 0.2865], ["H", 0.4082, 0.2935, 0.2435], ["H", 0.6518, 0.6545, 0.8263], ["H", 0.4685, 0.1916, 0.9164], ["H", 0.6623, 0.7872, 0.887], ["H", 0.6265, 0.0993, 0.9087]]}, "definitions": "The barrier for holes is the channel's valence edge less the insulator's, and that for electrons is the insulator's conduction edge less the channel's. By our own rule, the glass's valence edge passes over one filled level for every 20 anions, which in oxides usually puts it 0.2 to 0.7 eV under the highest, and with nitrogen can put it further. Its conduction edge passes over up to as many empty levels that are spread over fewer than ten atoms.", "run_times": ["r²SCAN and HSE06 on the channel in our DFT code, 2 runs (3 to 12 atoms): 8 to 30 s each on 16 vCPUs (AMD EPYC, Intel Xeon).", "melt, quench and vibrations of the glass with PET-MAD, 6 runs (95 atoms): 1,629 to 1,989 s each on 4 vCPUs (AMD EPYC).", "r²SCAN relaxation of the glass in our DFT code, 6 runs (95 atoms): 158 to 408 s each on 16 vCPUs (AMD EPYC, Intel Xeon).", "levels of the glass in our DFT code, once with HSE06 and twice with dielectric-dependent PBE0, 6 runs (95 atoms): 181 to 330 s each on 16 vCPUs (AMD EPYC, Intel Xeon).", "melt and quench of the film with PET-MAD, 16 runs (123 atoms): 749 to 2,502 s each on 4 vCPUs (AMD EPYC, Intel Xeon).", "relaxation of the sheet on the film with PET-MAD and D3, 16 runs (159 atoms): 162 to 1,075 s each on 4 vCPUs (AMD EPYC, Intel Xeon).", "r²SCAN+rVV10 relaxation of the stack in our DFT code, 16 runs (159 atoms): 79 to 148 s each on 16 vCPUs (AMD EPYC, Intel Xeon)."]}